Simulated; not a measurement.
{"title": "AsH₃(g) + H* → AsH₂* + H₂(g), at a surface Sn atom next to Ge on H-covered Ge(001)-2×1", "sort": "exchange with a surface group", "process": "epitaxy on Ge from the vapour, or its doping, pretreatment or contamination", "equation": "AsH₃(g) + H* → AsH₂* + H₂(g)", "surface": "H-covered Ge(001)-2×1: rows of dimers, eight to a cell. Each dangling bond bears H. The site is the two atoms of one dimer (Sn and Ge), which each bear H. The step takes place at the first of those two atoms. In the equation, * marks a group on the surface.", "molecules": ["arsine"], "series": [{"series": "exchange with a surface group, as the reaction changes (crystal: Ge; face: (001)-2×1; cover of the other sites: H; at a surface Sn atom next to Ge)", "what_changes": "the reaction", "here": "AsH₃(g) + H* → AsH₂* + H₂(g)"}, {"series": "exchange with a surface group, as the site's atoms change (reaction: AsH₃(g) + H* → AsH₂* + H₂(g); crystal: Ge; face: (001)-2×1; cover of the other sites: H)", "what_changes": "the site's atoms", "here": "at a surface Sn atom next to Ge"}], "method": {"slab": "The slab has 7 atomic layers, and was built at the bulk's r²SCAN+rVV10 lattice constants. Its lowest two layers are held, as is the underside's ending of H. The top's reconstruction and cover were chosen, and weren't tested against others. For this record DFT relaxed all but the 64 held atoms of the slab's 160 (SnGe₁₁₁H₄₈), in a periodic cell of 16.00 by 16.00 Å at 90° (2.56 nm²) that is 27.5 Å high.", "dft": "Plane-wave PAW DFT in our DFT code, with a cutoff of 510 eV (around which the plane waves fade out), the single k-point (0.25, 0.25), Gaussian smearing of 0.02 eV and a dipole correction. Each gas is one molecule in a box, at the same cutoff. Structures were converged on r²SCAN+rVV10's own forces, to 0.03 eV/Å unless a doubt says otherwise, by our optimiser, in which a learned potential only chooses the next point. Each energy is then a single point with a search for lower electronic states, magnetic ones included. The values in HSE06-D3(BJ), rev-vdW-DF2, RPBE and ωB97M-V are such single points on r²SCAN+rVV10's structures, and not those methods' own minima or saddles. RPBE has no dispersion term, so can put a state that dispersion binds, as it does a large adsorbed molecule, far too high. The values on a finer k-mesh are single points on the same structures. VASP 6.6.1 repeated r²SCAN+rVV10's single points, with its own PAW datasets and a cutoff of 600 eV.", "search": "Paths were searched with the potential PET-MAD (PET-MAD-S 1.6, learned from r²SCAN without spin), with D3(BJ) added. From 1 choice of reacting atoms it relaxed 112 poses with the bonds half made, tried to climb from 20 of them to saddles, and drove the bonds from 10 other starts, and found 23 paths, repeats included. 4 of the lowest paths were then tried in DFT. The record gives one that runs downhill from the gas if there is one, and otherwise the lowest, preferring those without side reactions. Each saddle has a negative curvature in DFT, and was followed down on both sides. A lower path, or another reaction altogether, may exist. Any barrier between the gas and the path's start wasn't searched for in DFT.", "clusters": "A value “on a cluster” is the slab's in ωB97M-V, plus the named method's less ωB97M-V's on H13AsGe3Sn, which is cut from each structure around the reacting atoms, with H on its 8 cut bonds. A gas is its own cluster. Those runs are our DFT code's, all-electron and scalar-relativistic, with the functionals in x2c-TZVPPall with added diffuse functions, and with no counterpoise correction. CCSD(T) is on restricted Hartree–Fock orbitals, with a frozen core and frozen natural orbitals, in x2c-TZVPPall, and MP2 adds the step to x2c-QZVPPall with diffuse functions, without extrapolating. Whatever the cluster leaves out, such as most of a molecule's binding by dispersion, stays the hybrid's. As a test of the cut, the change from r²SCAN+rVV10 to ωB97M-V in the barrier differs by 0.09 eV between cluster and slab, or 6% of that value.", "zero_point_terms": "They are harmonic, from the vibrations of 10 atoms at and around the reacting bonds, with all the others held. Each is for r²SCAN+rVV10's own states, and needn't suit a method whose value is between others.", "warnings": "The optimiser's points go through the program's interface for dynamics, which can warn of a trajectory's energy whenever the search jumps to an unrelated structure. A real change of electronic state at a given structure shows against its single point, and is then listed as a doubt."}, "known_errors": ["This sort of step hasn't been checked against measurements. Where 17 of our saddles' energies from the gas were set against experiments, mostly for small molecules on silicon and metals, r²SCAN+rVV10 was off by 0.38 eV on average (70% of their mean size), and too low in 16. On the same structures the error was 0.30 eV (55%) in rev-vdW-DF2, 0.28 eV (51%) in RPBE.", "In 94 random steps of this kind, a second search with two to four times the tries found a path more than 0.1 eV lower, or one with no barrier, in 6, where barriers averaged 1.0 eV. Six slower ones hadn't ended, and neither search can find a mechanism that wasn't among its routes.", "On our structures, mostly of non-metals, VASP's single points repeated 133 of r²SCAN+rVV10's barriers to 0.008 eV on average (1% of their mean size), and 159 reaction energies to 0.012 eV (1%). A finer k-mesh moved such values by under 0.01 eV on average (under 1%), and by 0.17 eV at most.", "Energies are electronic ones, extrapolated to no smearing, with no zero-point, thermal or entropy terms and no spin–orbit coupling. They hold for this slab and coverage, and the slab's size wasn't varied for this case."], "reacting_bonds": {"site_and_mechanism": "the two bonds swap partners", "bonds_to_form": ["As161–Sn11", "H162–H159"], "bonds_to_break": ["As161–H162", "Sn11–H159"]}, "outcome": "One saddle was found on the path.", "values": [{"quantity": "barrier", "definition": "The energy of the saddle less that of the path's start.", "eV": {"r²SCAN+rVV10": 1.45, "CCSD(T) on a cluster": 1.89, "HSE06-D3(BJ)": 1.57, "rev-vdW-DF2": 1.28, "RPBE": 1.27, "ωB97M-V": 1.98, "r²SCAN+rVV10 on a finer k-mesh": 1.46, "r²SCAN+rVV10 in VASP": 1.44}, "agreement": "The slab's 4 methods with dispersion span 0.70 eV, or 48% of r²SCAN+rVV10's value.", "zero_point_term_to_add_eV": {"r²SCAN+rVV10": -0.05}}, {"quantity": "saddle's energy from the gas", "definition": "The energy of the saddle less that of the reactants apart. It's negative where the saddle lies below the gas's level.", "eV": {"r²SCAN+rVV10": 1.26, "CCSD(T) on a cluster": 1.64, "HSE06-D3(BJ)": 1.26, "rev-vdW-DF2": 1.1, "RPBE": 1.45, "ωB97M-V": 1.73, "r²SCAN+rVV10 on a finer k-mesh": 1.26, "r²SCAN+rVV10 in VASP": 1.24}, "agreement": "The slab's 4 methods with dispersion agree on the sign, and span 0.63 eV, or 50% of r²SCAN+rVV10's value. RPBE, without dispersion, has the same sign as r²SCAN+rVV10.", "zero_point_term_to_add_eV": {"r²SCAN+rVV10": -0.02}}, {"quantity": "reverse barrier", "definition": "The energy of the saddle less that of the path's end.", "eV": {"r²SCAN+rVV10": 1.97, "CCSD(T) on a cluster": 2.36, "HSE06-D3(BJ)": 2.08, "rev-vdW-DF2": 1.83, "RPBE": 1.82, "ωB97M-V": 2.41, "r²SCAN+rVV10 on a finer k-mesh": 1.97, "r²SCAN+rVV10 in VASP": 1.96}, "agreement": "The slab's 4 methods with dispersion span 0.58 eV, or 29% of r²SCAN+rVV10's value.", "zero_point_term_to_add_eV": {"r²SCAN+rVV10": 0.0}}, {"quantity": "largest rise", "definition": "Each method's own largest rise from one state to a later one, between the reactants and the products, among the states that it calculated. In r²SCAN+rVV10 it's from the path's start to the saddle.", "eV": {"r²SCAN+rVV10": 1.45, "CCSD(T) on a cluster": 1.89, "HSE06-D3(BJ)": 1.57, "rev-vdW-DF2": 1.28, "RPBE": 1.45, "ωB97M-V": 1.98, "r²SCAN+rVV10 on a finer k-mesh": 1.46, "r²SCAN+rVV10 in VASP": 1.44}, "agreement": "The slab's 4 methods with dispersion span 0.70 eV, or 48% of r²SCAN+rVV10's value.", "zero_point_term_to_add_eV": {"r²SCAN+rVV10": -0.05}}, {"quantity": "adsorption energy", "definition": "The energy of the path's start less that of the reactants apart. It's negative where the gas binds, before it reacts. Only places near the reacting sites were searched.", "eV": {"r²SCAN+rVV10": -0.2, "CCSD(T) on a cluster": -0.25, "HSE06-D3(BJ)": -0.31, "rev-vdW-DF2": -0.18, "RPBE": 0.18, "ωB97M-V": -0.25, "r²SCAN+rVV10 on a finer k-mesh": -0.2, "r²SCAN+rVV10 in VASP": -0.2}, "agreement": "The slab's 4 methods with dispersion agree on the sign, and span 0.13 eV, or 65% of r²SCAN+rVV10's value. RPBE, without dispersion, has the opposite sign to r²SCAN+rVV10.", "zero_point_term_to_add_eV": {"r²SCAN+rVV10": 0.03}}, {"quantity": "reaction energy", "definition": "The energy of the products apart less that of the reactants apart. It's negative where the step releases energy. The surface after was relaxed from this path's end, and may not be in its lowest form.", "eV": {"r²SCAN+rVV10": -0.67, "CCSD(T) on a cluster": -0.64, "HSE06-D3(BJ)": -0.75, "rev-vdW-DF2": -0.71, "RPBE": -0.51, "ωB97M-V": -0.59, "r²SCAN+rVV10 on a finer k-mesh": -0.67, "r²SCAN+rVV10 in VASP": -0.68}, "agreement": "The slab's 4 methods with dispersion agree on the sign, and span 0.16 eV, or 24% of r²SCAN+rVV10's value. RPBE, without dispersion, has the same sign as r²SCAN+rVV10.", "zero_point_term_to_add_eV": {"r²SCAN+rVV10": -0.07}}, {"quantity": "reaction energy before anything leaves", "definition": "The energy of the path's end less that of the reactants apart.", "eV": {"r²SCAN+rVV10": -0.71, "CCSD(T) on a cluster": -0.72, "HSE06-D3(BJ)": -0.82, "rev-vdW-DF2": -0.73, "RPBE": -0.38, "ωB97M-V": -0.67, "r²SCAN+rVV10 on a finer k-mesh": -0.71, "r²SCAN+rVV10 in VASP": -0.72}, "agreement": "The slab's 4 methods with dispersion agree on the sign, and span 0.15 eV, or 21% of r²SCAN+rVV10's value. RPBE, without dispersion, has the same sign as r²SCAN+rVV10.", "zero_point_term_to_add_eV": {"r²SCAN+rVV10": -0.01}}, {"quantity": "desorption energy of what leaves", "definition": "The energy of the products apart less that of the path's end. It includes the surface's relaxation afterwards, and no barrier to it was searched for.", "eV": {"r²SCAN+rVV10": 0.04, "CCSD(T) on a cluster": 0.08, "HSE06-D3(BJ)": 0.07, "rev-vdW-DF2": 0.03, "RPBE": -0.14, "ωB97M-V": 0.09, "r²SCAN+rVV10 on a finer k-mesh": 0.05, "r²SCAN+rVV10 in VASP": 0.05}, "agreement": "The slab's 4 methods with dispersion agree on the sign, and span 0.06 eV. RPBE, without dispersion, has the opposite sign to r²SCAN+rVV10.", "zero_point_term_to_add_eV": {"r²SCAN+rVV10": -0.05}}], "rate_constants": {"about": "log₁₀ of rates in s⁻¹ over one saddle at one site, by harmonic transition-state theory. Each takes its method's energies, and r²SCAN+rVV10's quantum vibrations of the atoms that the zero-point terms cover, with those under 50 cm⁻¹ raised to that. The spread is that of the methods with dispersion. It isn't the whole error, since tunnelling, other paths, anharmonic motion and the other atoms' entropy are left out. None is given where a barrier is too low for the theory, or from a molecule that the method binds by under 3kT. They haven't been checked against measurements, and aren't rates of growth or etching.", "tables": [{"of": "From the gas over the saddle. It's for a free site and an ideal gas at 1 Torr, and holds while adsorbed molecules mostly desorb again. None is given where they would mostly fill the site.", "rates": [{"celsius": 300, "log10_per_second": {"r²SCAN+rVV10": -8.5, "CCSD(T) on a cluster": -11.8, "HSE06-D3(BJ)": -8.5, "rev-vdW-DF2": -7.1, "RPBE": -10.1, "ωB97M-V": -12.6}, "spread_in_decades": 5.5}, {"celsius": 400, "log10_per_second": {"r²SCAN+rVV10": -6.7, "CCSD(T) on a cluster": -9.6, "HSE06-D3(BJ)": -6.8, "rev-vdW-DF2": -5.6, "RPBE": -8.2, "ωB97M-V": -10.3}, "spread_in_decades": 4.7}, {"celsius": 500, "log10_per_second": {"r²SCAN+rVV10": -5.5, "CCSD(T) on a cluster": -7.9, "HSE06-D3(BJ)": -5.5, "rev-vdW-DF2": -4.4, "RPBE": -6.7, "ωB97M-V": -8.6}, "spread_in_decades": 4.2}]}, {"of": "From the path's start over the saddle. The molecule can desorb instead, so this doesn't rank gases by how readily they react.", "rates": [{"celsius": 300, "log10_per_second": {"r²SCAN+rVV10": -0.1, "CCSD(T) on a cluster": -4.0, "HSE06-D3(BJ)": -1.2, "rev-vdW-DF2": null, "RPBE": null, "ωB97M-V": -4.8}}, {"celsius": 400, "log10_per_second": {"r²SCAN+rVV10": null, "CCSD(T) on a cluster": -1.6, "HSE06-D3(BJ)": 0.8, "rev-vdW-DF2": null, "RPBE": null, "ωB97M-V": -2.3}}, {"celsius": 500, "log10_per_second": {"r²SCAN+rVV10": null, "CCSD(T) on a cluster": 0.2, "HSE06-D3(BJ)": 2.3, "rev-vdW-DF2": null, "RPBE": null, "ωB97M-V": -0.4}}]}]}, "states": {"about": "All of these are r²SCAN+rVV10's, unless a key names another method. An atom's number is its place in the cell, and a bonded neighbour is any atom within about 1.3 times the sum of the covalent radii, which at a saddle can be a mere contact. Energies count from the surface before the step, with any arriving gas far away. An imaginary wavenumber is from DFT's curvature along a direction that the optimiser's model gave, so its size is a lower limit. Stiff vibrations are the harmonic ones above 1300 cm⁻¹, of the atoms around the reacting bonds alone. Bader's charges are left out where their basins were doubtful, and on a slab with covalent bonds between like atoms, where their signs can mislead. Löwdin's are on another scale, and are too positive by the electrons that their orbitals miss, as their mean shows. A slab's gap and edges are those of the whole thin slab at its k-points, surface states and underside included, so they aren't the material's own. Those points omit Γ, so they can overstate even the slab's gap, and serve only to compare states. Where a molecule has no bound empty level, its LUMO is a state of its box. The dipole is the whole cell's, and is positive where its positive end is on top.", "in_order": [{"state": "the surface before the step", "is": "a minimum", "lengths_Å": {"Sn11–H159": 1.72}, "stiff_vibrations_per_cm": [1851, 2051], "bonded_neighbours_Å": {"Sn11": "H159 1.72, Ge23 2.61, Ge27 2.61, Ge12 2.67", "H159": "Sn11 1.72"}, "loewdin_charges_e": {"Sn11": 0.34, "H159": -0.07, "mean of all atoms": 0.03}, "gap_eV": {"r²SCAN+rVV10": 1.78, "HSE06-D3(BJ)": 2.17}, "band_edges_from_the_vacuum_eV": {"r²SCAN+rVV10": {"highest_filled": -5.12, "lowest_empty": -3.34}, "HSE06-D3(BJ)": {"highest_filled": -5.29, "lowest_empty": -3.12}}, "dipole_e_Å": 0.19}, {"state": "the arriving gas", "is": "a molecule of AsH₃", "lengths_Å": {"As161–H162": 1.52}, "stiff_vibrations_per_cm": [2189, 2204, 2204], "bonded_neighbours_Å": {"As161": "H164 1.52, H163 1.52, H162 1.52", "H162": "As161 1.52"}, "loewdin_charges_e": {"As161": 0.09, "H162": 0.03, "mean of all atoms": 0.04}, "homo_lumo_gap_eV": {"r²SCAN+rVV10": 6.79, "HSE06-D3(BJ)": 6.85}}, {"state": "the path's start", "is": "a minimum", "energy_eV": -0.2, "lengths_Å": {"As161–Sn11": 4.39, "H162–H159": 3.15, "As161–H162": 1.52, "Sn11–H159": 1.72}, "stiff_vibrations_per_cm": [1856, 2053, 2169, 2183, 2195], "bonded_neighbours_Å": {"Sn11": "H159 1.72, Ge27 2.61, Ge23 2.61, Ge12 2.67", "H159": "Sn11 1.72", "As161": "H164 1.52, H163 1.52, H162 1.52", "H162": "As161 1.52"}, "loewdin_charges_e": {"Sn11": 0.33, "H159": -0.07, "As161": 0.1, "H162": 0.0, "mean of all atoms": 0.03}, "gap_eV": {"r²SCAN+rVV10": 1.78, "HSE06-D3(BJ)": 2.17}, "dipole_e_Å": 0.2}, {"state": "the saddle", "is": "a saddle", "energy_eV": 1.26, "lengths_Å": {"As161–Sn11": 3.14, "H162–H159": 0.93, "As161–H162": 1.84, "Sn11–H159": 2.07}, "angles_deg": {"H162–As161–Sn11": 61, "H159–Sn11–As161": 50, "As161–H162–H159": 117, "Sn11–H159–H162": 131}, "imaginary_wavenumber_per_cm": 708, "stiff_vibrations_per_cm": [1864, 2044, 2051, 2192], "bonded_neighbours_Å": {"Sn11": "H159 2.07, Ge23 2.63, Ge27 2.64, Ge12 2.68, As161 3.14", "H159": "H162 0.93, Sn11 2.07", "As161": "H164 1.52, H163 1.54, H162 1.84, Sn11 3.14", "H162": "H159 0.93, As161 1.84"}, "loewdin_charges_e": {"Sn11": 0.31, "H159": -0.04, "As161": 0.01, "H162": 0.08, "mean of all atoms": 0.03}, "gap_eV": {"r²SCAN+rVV10": 1.65, "HSE06-D3(BJ)": 2.02}, "dipole_e_Å": 0.17}, {"state": "the path's end", "is": "a minimum", "energy_eV": -0.71, "lengths_Å": {"As161–Sn11": 2.63, "H162–H159": 0.74, "As161–H162": 3.11, "Sn11–H159": 3.76}, "stiff_vibrations_per_cm": [2046, 2157, 2169, 4377], "bonded_neighbours_Å": {"Sn11": "Ge23 2.62, Ge27 2.62, Ge12 2.67, As161 2.63", "H159": "H162 0.74", "As161": "H164 1.52, H163 1.52, Sn11 2.63", "H162": "H159 0.74"}, "loewdin_charges_e": {"Sn11": 0.32, "H159": 0.01, "As161": -0.02, "H162": 0.04, "mean of all atoms": 0.03}, "gap_eV": {"r²SCAN+rVV10": 1.78, "HSE06-D3(BJ)": 2.17}, "dipole_e_Å": 0.2}, {"state": "the surface after the step", "is": "a minimum", "lengths_Å": {"As161–Sn11": 2.63}, "stiff_vibrations_per_cm": [2047, 2158, 2171], "bonded_neighbours_Å": {"Sn11": "Ge23 2.62, Ge27 2.62, Ge12 2.68, As161 2.63", "As161": "H163 1.52, H164 1.52, Sn11 2.63"}, "loewdin_charges_e": {"Sn11": 0.32, "As161": -0.02, "mean of all atoms": 0.03}, "gap_eV": {"r²SCAN+rVV10": 1.78, "HSE06-D3(BJ)": 2.17}, "band_edges_from_the_vacuum_eV": {"r²SCAN+rVV10": {"highest_filled": -5.11, "lowest_empty": -3.34}, "HSE06-D3(BJ)": {"highest_filled": -5.29, "lowest_empty": -3.12}}, "dipole_e_Å": 0.19}, {"state": "the leaving gas", "is": "a molecule of H₂", "lengths_Å": {"H162–H159": 0.74}, "stiff_vibrations_per_cm": [4430], "bonded_neighbours_Å": {"H159": "H162 0.74", "H162": "H159 0.74"}, "loewdin_charges_e": {"H159": 0.04, "H162": 0.04, "mean of all atoms": 0.04}, "homo_lumo_gap_eV": {"r²SCAN+rVV10": 10.91, "HSE06-D3(BJ)": 11.49}}]}, "structures": {"about": "Positions in Å of the reacting groups and the atoms that hold them, with the vacuum along +z. The slab is periodic in its plane, so two bonded atoms may be printed a cell apart. The minima and saddles are r²SCAN+rVV10's.", "the path's start": "Sn11 8.73 8.01 15.54; Ge12 11.40 8.00 15.39; Ge23 8.09 5.94 14.09; Ge27 8.09 10.07 14.07; H159 8.14 8.04 17.15; As161 6.25 5.58 18.23; H162 6.01 5.76 16.74; H163 4.82 5.97 18.55; H164 5.87 4.11 18.14", "the saddle": "Sn11 8.74 7.97 15.58; Ge12 11.41 8.01 15.39; Ge23 8.08 5.93 14.06; Ge27 8.09 10.05 14.09; H159 8.14 8.67 17.43; As161 8.36 6.44 18.29; H162 8.14 8.27 18.26; H163 8.05 5.25 19.22; H164 6.92 6.51 17.81", "the path's end": "Sn11 8.73 7.99 15.55; Ge12 11.40 8.00 15.39; Ge23 8.09 5.93 14.06; Ge27 8.09 10.07 14.09; H159 5.94 10.31 16.55; As161 7.89 7.87 18.04; H162 5.86 10.10 17.27; H163 8.33 6.41 18.10; H164 6.50 7.46 17.56"}, "run_times": ["relaxations with the learned potential PET-MAD and D3(BJ) (160 atoms): 27 s on 8 vCPUs (AMD EPYC).", "search for the step's paths with the learned potential PET-MAD and D3(BJ) (164 atoms): 1,711 s on 16 vCPUs (Intel Xeon).", "r²SCAN+rVV10 relaxation in our DFT code, with the learned potential PET-MAD choosing the steps, 5 runs (160 to 164 atoms): 172 to 464 s each on 16 vCPUs (AMD EPYC, Intel Xeon, Intel Xeon 6975P-C).", "r²SCAN+rVV10 single point in our DFT code, with a search for lower electronic states, 8 runs (160 to 164 atoms): 228 to 1,348 s each on 16 vCPUs (AMD EPYC, AMD EPYC 9755, Intel Xeon).", "r²SCAN+rVV10 relaxation of a molecule in our DFT code, with the learned potential PET-MAD choosing the steps, 2 runs (2 to 4 atoms): 14 s each on 8 vCPUs (AMD EPYC).", "r²SCAN+rVV10 single point of a molecule in our DFT code, with a search for lower electronic states, 4 runs (2 to 4 atoms): 15 to 26 s each on 8 vCPUs (AMD EPYC, AMD EPYC 9755).", "r²SCAN+rVV10 search for saddles and their ends in our DFT code, with the learned potential PET-MAD choosing the steps (164 atoms): 4,474 s on 16 vCPUs (Intel Xeon).", "rev-vdW-DF2 single point of a molecule in our DFT code, with a search for lower electronic states, 2 runs (2 to 4 atoms): 11 to 13 s each on 8 vCPUs (AMD EPYC).", "RPBE single point of a molecule in our DFT code, with a search for lower electronic states, 2 runs (2 to 4 atoms): 5 to 7 s each on 8 vCPUs (AMD EPYC, AMD EPYC 9755).", "HSE06-D3(BJ) single point of a molecule in our DFT code, with a search for lower electronic states, 2 runs (2 to 4 atoms): 10 to 12 s each on 8 vCPUs (AMD EPYC).", "ωB97M-V single point of a molecule in our DFT code, with a search for lower electronic states, 2 runs (2 to 4 atoms): 36 to 40 s each on 8 vCPUs (AMD EPYC).", "rev-vdW-DF2 single point in our DFT code, with a search for lower electronic states (160 atoms): 245 s on 16 vCPUs (AMD EPYC).", "RPBE single point in our DFT code, with a search for lower electronic states (160 atoms): 249 s on 16 vCPUs (Intel Xeon).", "a run of our DFT code that needed more memory, 4 runs (160 to 162 atoms): 667 to 1,857 s each on 16 vCPUs (AMD EPYC, Intel Xeon, Intel Xeon 6975P-C).", "HSE06-D3(BJ) single point in our DFT code, with a search for lower electronic states (160 atoms): 2,155 s on 32 vCPUs (Intel Xeon).", "ωB97M-V single point in our DFT code, with a search for lower electronic states (160 atoms): 3,157 s on 32 vCPUs (AMD EPYC).", "r²SCAN+rVV10 single point in our DFT code, with a search for lower electronic states (160 atoms): 599 s on 60 vCPUs (AMD EPYC).", "rev-vdW-DF2 single points on 4 structures in our DFT code, with a search for lower electronic states (164 atoms): 1,456 s on 16 vCPUs (Intel Xeon Platinum 8488C).", "RPBE single points on 4 structures in our DFT code, with a search for lower electronic states (164 atoms): 572 s on 16 vCPUs (AMD EPYC).", "HSE06-D3(BJ) single points on 4 structures in our DFT code, with a search for lower electronic states (164 atoms): 160 s on one H100.", "ωB97M-V single points on 4 structures in our DFT code, with a search for lower electronic states (164 atoms): 551 s on one H100.", "r²SCAN+rVV10 single points on 4 structures in our DFT code, with a search for lower electronic states (164 atoms): 2,811 s on 60 vCPUs (AMD EPYC).", "r²SCAN+rVV10 force constants by finite differences in our DFT code, 5 runs (160 to 164 atoms): 1,381 to 2,557 s each on 16 vCPUs (AMD EPYC, Intel Xeon).", "r²SCAN+rVV10 force constants by finite differences in our DFT code, 2 runs (2 to 4 atoms): 26 to 38 s each on 8 vCPUs (AMD EPYC, AMD EPYC 9755).", "single points of a molecule or a capped cluster in HSE06-D3(BJ), ωB97M-V, r²SCAN+rVV10, in a triple-zeta basis, in our DFT code, 7 runs (2 to 18 atoms): 3 to 43 s each on 8 vCPUs (AMD EPYC, Intel Xeon).", "CCSD(T) of a molecule or a capped cluster in a triple-zeta basis, with MP2 in a quadruple-zeta one, in our DFT code, 5 runs (14 to 18 atoms): 44 to 160 s each on 16 vCPUs (AMD EPYC, AMD EPYC 9755, Intel Xeon).", "CCSD(T) of a molecule or a capped cluster in a triple-zeta basis, with MP2 in a quadruple-zeta one, in our DFT code, 2 runs (2 to 4 atoms): 4 to 5 s each on 8 vCPUs (AMD EPYC, Intel Xeon)."]}